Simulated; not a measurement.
{"formula": "Ni4Rh7Ir", "space_group": "P-1", "property": "Bader charges", "method": {"name": "r²SCAN, with Bader's analysis of the density", "program": "our DFT code", "known_error": "In our tests on over 100 crystals, our DFT code's and VASP's mean charges of an element differed by 0.01 e in the median, and by about 0.3 e at most, in perchlorates, where our DFT code's match a calculation with all the electrons."}, "notes": ["Sites are numbered by element in the order of the structure's list, and are given only where an element's atoms differ by 0.05 e or more.", "A Bader charge is not an oxidation state: in a salt it's usually smaller, and in an alloy it also counts how the atoms share the space.", "Our own script averages the atoms' charges, and gives any maximum of the density on a bond between two like atoms of a non-metal or metalloid to those atoms.", "Electrons between the atoms, as in an electride, count as an atom's unless the density has a maximum there.", "The values leave out spin–orbit coupling.", "The remaining notes are on the crystal's structure and ground state.", "r²SCAN can give a metal moments that are too large, or that the real one lacks, and can choose the wrong order."], "values": {"mean_charges_e": {"Ni": 0.22, "Rh": -0.09, "Ir": -0.23}, "charges_of_unlike_sites_e": {"Rh1": -0.08, "Rh2": -0.11, "Rh3": -0.12, "Rh4": -0.06}, "mean_basin_volumes_Å3": {"Ni": 10.5, "Rh": 14.0, "Ir": 15.2}}, "structure": {"cell": {"a": 4.585, "b": 5.265, "c": 6.934, "alpha": 100.75, "beta": 109.03, "gamma": 89.95}, "sites": [["Ni", "2i", 0.1646, 0.9158, 0.6631], ["Ni", "2i", 0.3323, 0.3321, 0.3339], ["Rh", "1a", 0, 0, 0], ["Rh", "2i", 0.1651, 0.4164, 0.662], ["Rh", "2i", 0.3341, 0.8354, 0.3392], ["Rh", "2i", 0.4985, 0.7508, 0.9961], ["Ir", "1c", 0, 0.5, 0]], "relaxed_in": "r²SCAN", "starting_structure": "a calculated one from the Alexandria database"}, "ground_state": {"method": "r²SCAN", "program": "our DFT code", "energy_above_hull_meV_per_atom": 46, "magnetic_order": "ferromagnetic"}, "run_times": {"this_property": ["Our DFT code, r²SCAN single point with Bader charges (12 atoms, 672 k-points, spin-polarised): 5.9 min on 16 vCPUs (Intel Xeon)."]}}